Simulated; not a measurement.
{"formula": "Cu2PdSe3", "space_group": "C2/m", "property": "plasma frequency and Fermi velocity", "method": {"name": "r²SCAN", "program": "The DFT code and BoltzTraP2 26.3.1", "known_error": "In our tests on 28 metals, its plasma frequencies missed the measured ones by 13% in the median and were mostly too high, most of all in the magnets Fe and FeSn, at 1.7 and 2.6 times the measured."}, "notes": ["BoltzTraP2 interpolated the bands from 663 irreducible k-points. The sums over the Fermi surface are at 300 K, without spin–orbit coupling. The plasma frequency is Drude's, unscreened. All electrons are taken to have one mean free path λ, which isn't calculated. Correlations that make electrons heavier are left out."], "structure": {"cell": {"a": 18.727, "b": 3.796, "c": 6.545, "beta": 95.52}, "sites": [["Cu", "4i", 0.0402, 0, 0.1664], ["Cu", "4i", 0.29, 0, 0.569], ["Pd", "4i", 0.3455, 0, 0.9677], ["Se", "4i", 0.0888, 0, 0.8378], ["Se", "4i", 0.2461, 0, 0.2147], ["Se", "4i", 0.4169, 0, 0.641]], "relaxed_in": "r²SCAN", "starting_structure": "a calculated one from the Alexandria database"}, "values": {"plasma_frequency_eV": 2.73, "rms_fermi_velocity_1e5_m_per_s": 2.79, "resistivity_times_mean_free_path_1e-16_ohm_m2": 20.2, "lowest_plasma_frequency_eV": 2.12, "highest_plasma_frequency_eV": 3.24, "resistivity_times_mean_free_path_along_best_axis_1e-16_ohm_m2": 14.1, "resistivity_times_mean_free_path_along_worst_axis_1e-16_ohm_m2": 32.9}, "ground_state": {"method": "r²SCAN", "program": "dft", "energy_above_hull_meV_per_atom": 72, "magnetic_order": "none"}, "notes_on_the_results": {"notes": ["The plasma frequency is 3.24 eV along b, 2.71 at 2° from c and 2.12 at 2° from the normal to the bc plane, with a root mean square of 2.73. On their own k-mesh, these sums have 0.71 states per eV and atom at the Fermi level.", "The resistivity times λ is 14.1 × 10⁻¹⁶ Ω m² along b, 21.1 at 3° from c and 32.9 at 3° from the normal to the bc plane, with a harmonic mean of 20.2."]}, "run_times": {"this_property": ["r²SCAN single point with band energies, 5 runs (12 atoms, 225 k-points): from 19 s (bands at 95 k-points) to 58 s (bands at 663 k-points) on 16 vCPUs (Intel Xeon), summing to 3.0 min.", "BoltzTraP2, band interpolation and Boltzmann transport, 3 runs (12 atoms, 8 bands): from 3 s (95 irreducible k-points) to 6 s (663 irreducible k-points) on 4 vCPUs (AMD EPYC), summing to 12 s.", "Together these used 50 vCPU-minutes."]}}